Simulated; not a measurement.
{"material": "P6₃/mmc La(0001) on Pnma CoB(110)", "family": "joints between two conductors", "design": {"substrate": "CoB", "film": "La", "fit": 1}, "method": "One abrupt interface between two stoichiometric slabs in vacuum, at 0 K, with the film strained to the substrate. Indices are on the axes of each space group's standard setting. Each crystal was relaxed beforehand in r²SCAN+rVV10 in VASP. The learned potential PET-MAD ranked its faces and endings, and with D3 chose the arrangement, and but for magnetic metals and some other magnets set the film's thinning and inner displacements and each slab's far face, which DFT holds as they are. r²SCAN+rVV10 in our DFT code (PAW, 480 eV, dipole correction) relaxed up to 6 Å on each side of the interface, and the same atoms of each slab alone, for up to three pairs of endings. The values are those of the pair with the highest work of separation less the cost of its two cuts, which is the potential's less what the bare slabs gain in DFT.", "check_against_measurements": {"summary": "The works were compared with published values for 30 pairs. The 6 pairs of solid elements, whose values rest on estimated surface energies, were 0.27 J/m² off (root mean square), but the 24 of a metal on a carbide, nitride or boride, mostly measured as liquid drops and then raised by 28% (the median by which the solid metals' calculated surface energies exceed their liquids' measured surface tensions), were 1.3 J/m² too high on average, and their differences hardly beat predicting none (1.15 against 1.26 J/m²). The work functions of 41 faces, nearly all of elements, were 0.31 eV off, and 0.11 eV too low on average. Works between other compounds, and the distance, are unchecked. About a fifth of the library was added after this comparison: most of its magnets, ordered alloys and semimetals, every crystal of over 24 atoms, and those with Pr, Nd or a noble gas.", "properties": {"work of separation": {"bar": "missed, with an error in a change of 1.18 J/m², against a bar of 0.45 and 1.44 for predicting no change", "least_change_taken_as_resolved": "1.45 J/m²"}, "contact potential": {"bar": "missed, with an error in a change of 0.41 eV, against a bar of 0.30 and 0.82 for predicting no change", "least_change_taken_as_resolved": "0.45 eV"}}}, "warnings": ["Nothing tests how far the two crystals would react in time, or whether this interface could be grown. Other faces, endings or oxygen contents can give very different values."], "caution": "Some of these results are doubtful; see the notes after them.", "substrate": {"formula": "CoB", "space_group": "Pnma", "lattice_lengths_A": [5.106, 3.041, 3.88], "face": "(110)", "cells_in_the_ending": 1, "outer_planes_before_relaxing": "B, Co at 0.4 Å, Co at 0.8 Å, B₂ at 1.2 Å (the cut goes through a plane of B₂, and leaves it partly filled, with B)", "on_the_relaxed_bare_face": "each element's outermost atom lies at a depth of 0.0 Å for B and 0.3 Å for Co", "bare_work_function_eV": 5.31}, "film": {"formula": "La", "space_group": "P6_3/mmc", "lattice_lengths_A": [3.75, 3.75, 11.956], "face": "(0001)", "cells_in_the_ending": 1, "outer_planes_before_relaxing": "La, La at 3.0 Å", "note": "The lattice lengths are the unstrained crystal's, and the bare levels the strained film's.", "bare_work_function_eV": 3.4}, "fit": "10 cells of La(0001) on 5 of CoB(110), with [14-50] along [1-1-2], in 115.3 Å² and 200 atoms; the film is strained by −1.5% and −3.9% in the plane and +3.8% along its normal", "values": {"work_of_separation_J_per_m2": 4.18, "shortest_distance_across_A": 2.73, "contact_potential_eV": -1.91}, "standard_errors": {}, "definitions": {"work_of_separation_J_per_m2": "The energy to part the interface into two relaxed slabs, with the film still strained.", "shortest_distance_across_A": "The shortest distance between an atom of the substrate and one of the film.", "contact_potential_eV": "The film's work function less the substrate's, on the bare faces that join."}, "search": ["the learned potential PET-MAD, with D3's dispersion, relaxed 32 placings of 2 pairs of endings, and has a work of separation of 4.20 J/m² for this one", "CoB ends, before relaxing and in one cell of its face, in B, Co at 0.4 Å, Co at 0.8 Å, B₂ at 1.2 Å (the cut goes through a plane of B₂, and leaves it partly filled, with B)", "La ends, before relaxing and in one cell of its face, in La, La at 3.0 Å"], "other_endings": ["in the same DFT with CoB ending in Co, B₂ at 0.5 Å, Co at 0.9 Å, Co at 1.3 Å, which ranks 0.14 J/m² behind: contact potential −1.83 eV and work of separation 3.94 J/m², with a bare work function of 5.23 eV for CoB and La–B nearest across (its joined cell's furthest atom, of La, moved 1.71 Å; less sure, for a rearranged joined cell, a slab that may have changed form and an unsettled relaxation)"], "bonding": "shortest distance across 2.73 Å (La–Co, the film's atom first); contacts within 1.17 times their covalent radii and 0.7 Å of both atoms' shortest: La–Co 26.0 per nm² at 2.73–3.40 Å, La–B 28.6 per nm² at 2.76–3.40 Å", "structure": {"cell_A": [[-7.76, 5.943, 0.0], [-3.88, -11.885, 0.0], [0.0, 0.0, 34.56]], "symbols": "B Co Co B B Co Co B B Co Co B B Co Co B B Co Co B B Co Co B B Co Co B B Co Co B B Co Co B B Co Co B B Co Co B B Co Co B B Co Co B B Co Co B B Co Co B B Co Co B B Co Co B B Co Co B B Co Co B B Co Co B B Co Co B B Co Co B B Co Co B B Co Co B B Co Co B B Co Co B B Co Co B B Co Co B B Co Co B B Co Co B B Co Co B B Co Co B B Co Co B B Co Co B B Co Co B B Co Co B B Co Co B B Co Co B B Co Co B B Co Co B La La La La La La La La La La La La La La La La La La La La La La La La La La La La La La La La La La La La La La La La", "substrate_atoms": 160, "positions_from_the_learned_potential_A": [[-6.37, 0.1, 6.98], [-4.37, -0.46, 7.3], [-7.24, -4.18, 7.72], [-5.31, -4.73, 7.82], [-7.28, -2.19, 8.03], [-5.33, -2.8, 8.48], [-6.32, -0.5, 8.89], [-4.38, -1.12, 9.18], [-6.28, -4.39, 9.42], [-4.38, -5.05, 9.82], [-7.28, -2.67, 10.14], [-5.34, -3.31, 10.5], [-7.29, -0.67, 10.7], [-5.34, -1.31, 11.09], [-6.31, -4.89, 11.44], [-4.37, -5.55, 11.83], [-6.31, -2.87, 12.0], [-4.36, -3.51, 12.37], [-7.29, -1.16, 12.76], [-5.34, -1.81, 13.13], [-7.29, -5.08, 13.29], [-5.35, -5.72, 13.67], [-6.31, -3.37, 14.04], [-4.36, -4.02, 14.42], [-6.29, -1.35, 14.6], [-4.35, -2.01, 15.0], [-7.29, -5.62, 15.28], [-5.38, -0.28, 15.75], [-7.26, -3.68, 16.0], [-5.33, -4.27, 16.22], [-6.26, -1.96, 16.56], [-4.36, -2.62, 17.01], [-10.25, -5.84, 6.98], [-8.25, -6.41, 7.3], [-7.24, 1.76, 7.72], [-5.31, 1.22, 7.82], [-7.28, 3.75, 8.03], [-5.33, 3.15, 8.48], [-10.2, -6.44, 8.89], [-8.26, -7.07, 9.18], [-6.28, 1.55, 9.42], [-4.38, 0.89, 9.82], [-7.28, 3.27, 10.14], [-5.34, 2.63, 10.5], [-7.29, 5.27, 10.7], [-9.22, -7.25, 11.09], [-6.31, 1.05, 11.44], [-4.37, 0.39, 11.83], [-6.31, 3.08, 12.0], [-4.36, 2.43, 12.37], [-7.29, 4.78, 12.76], [-9.22, -7.75, 13.13], [-7.29, 0.87, 13.29], [-5.35, 0.22, 13.67], [-6.31, 2.58, 14.04], [-4.35, 1.92, 14.42], [-6.29, 4.59, 14.61], [-8.23, -7.96, 15.0], [-7.29, 0.32, 15.29], [-9.26, -6.23, 15.75], [-7.26, 2.26, 16.01], [-5.32, 1.68, 16.21], [-6.25, 3.98, 16.56], [-4.36, 3.3, 17.02], [-2.49, 0.1, 6.98], [-0.49, -0.46, 7.3], [-3.36, -4.18, 7.72], [-9.19, 1.22, 7.82], [-3.4, -2.19, 8.03], [-1.45, -2.8, 8.48], [-2.44, -0.5, 8.89], [-0.5, -1.12, 9.18], [-2.4, -4.39, 9.42], [-8.26, 0.89, 9.82], [-3.4, -2.67, 10.14], [-1.46, -3.31, 10.5], [-3.41, -0.67, 10.7], [-1.46, -1.31, 11.09], [-2.43, -4.89, 11.44], [-8.25, 0.39, 11.83], [-2.43, -2.87, 12.0], [-8.24, 2.43, 12.37], [-3.41, -1.16, 12.76], [-1.46, -1.81, 13.13], [-3.41, -5.08, 13.29], [-9.23, 0.22, 13.67], [-2.43, -3.37, 14.04], [-8.23, 1.92, 14.42], [-2.41, -1.35, 14.61], [-8.23, 3.93, 15.0], [-3.41, -5.61, 15.28], [-1.51, -0.28, 15.76], [-3.38, -3.68, 16.0], [-1.44, -4.26, 16.21], [-2.38, -1.96, 16.57], [-8.24, 3.32, 17.02], [-6.37, -5.84, 6.98], [-4.37, -6.41, 7.3], [-3.36, 1.76, 7.72], [-5.31, -10.67, 7.82], [-7.28, -8.13, 8.03], [-5.33, -8.74, 8.48], [-6.32, -6.44, 8.89], [-4.38, -7.07, 9.18], [-2.4, 1.55, 9.42], [-4.38, -10.99, 9.82], [-7.28, -8.62, 10.14], [-5.34, -9.25, 10.5], [-7.29, -6.62, 10.7], [-5.34, -7.25, 11.09], [-2.43, 1.05, 11.44], [-4.37, -11.49, 11.83], [-6.31, -8.81, 12.0], [-4.36, -9.45, 12.37], [-7.28, -7.11, 12.76], [-5.34, -7.75, 13.13], [-3.41, 0.87, 13.29], [-1.47, 0.22, 13.67], [-6.31, -9.31, 14.04], [-4.35, -9.96, 14.42], [-6.29, -7.29, 14.61], [-4.35, -7.95, 15.0], [-3.41, 0.32, 15.29], [-5.38, -6.23, 15.77], [-3.38, 2.27, 16.0], [-5.32, -10.2, 16.21], [-6.26, -7.9, 16.57], [-4.36, -8.55, 17.0], [-2.49, -5.84, 6.98], [-8.25, -0.46, 7.3], [-3.36, -10.13, 7.72], [-9.19, -4.73, 7.82], [-3.4, -8.13, 8.03], [-9.21, -2.8, 8.48], [-2.44, -6.44, 8.89], [-8.26, -1.12, 9.18], [-10.16, -4.39, 9.42], [-8.26, -5.05, 9.82], [-3.4, -8.62, 10.14], [-9.22, -3.31, 10.5], [-3.41, -6.62, 10.7], [-9.22, -1.31, 11.09], [-10.19, -4.89, 11.44], [-8.25, -5.55, 11.83], [-10.19, -2.87, 12.0], [-8.24, -3.51, 12.37], [-3.4, -7.11, 12.76], [-9.22, -1.81, 13.13], [-11.17, -5.07, 13.29], [-9.23, -5.72, 13.66], [-10.19, -3.37, 14.04], [-8.24, -4.02, 14.42], [-2.41, -7.29, 14.61], [-8.23, -2.01, 15.0], [-11.17, -5.62, 15.27], [-9.26, -0.28, 15.77], [-3.38, -9.62, 16.0], [-9.2, -4.27, 16.23], [-10.13, -1.95, 16.57], [-8.24, -2.62, 17.0], [-6.07, 0.67, 27.58], [-6.74, -1.29, 24.72], [-8.22, 0.22, 21.3], [-7.73, -0.08, 18.08], [-1.81, -4.09, 27.58], [-2.47, -6.04, 24.72], [-3.72, -4.05, 21.82], [-3.83, -5.99, 18.1], [-6.85, 4.23, 27.58], [-7.52, 2.28, 24.72], [-8.22, 3.81, 21.84], [-6.25, 2.88, 19.11], [-8.01, -5.27, 27.58], [-8.68, -7.23, 24.72], [-9.62, -5.68, 21.52], [-7.76, -6.04, 18.06], [-5.3, -2.9, 27.58], [-5.97, -4.86, 24.72], [-7.45, -2.68, 21.9], [-6.17, -3.13, 19.1], [-2.58, -0.52, 27.58], [-3.25, -2.48, 24.72], [-4.6, -0.43, 21.28], [-2.3, -2.9, 19.18], [-3.75, -10.03, 27.58], [-0.53, -0.1, 24.72], [-1.6, 0.87, 21.54], [-7.75, 5.88, 18.06], [-8.79, -1.71, 27.58], [-9.46, -3.67, 24.72], [-3.41, -7.9, 21.83], [-10.05, -3.14, 19.1], [-7.24, -8.84, 27.58], [-4.03, 1.09, 24.72], [-4.53, 2.87, 21.79], [-3.89, -0.01, 18.06], [-4.52, -6.46, 27.58], [-5.19, -8.42, 24.72], [-6.17, -6.17, 21.68], [-6.17, -9.02, 19.1]], "relaxed_positions_A": [[-6.37, 0.1, 6.98], [-4.37, -0.46, 7.3], [-7.24, -4.18, 7.72], [-5.31, -4.73, 7.82], [-7.28, -2.19, 8.03], [-5.33, -2.8, 8.48], [-6.32, -0.5, 8.89], [-4.38, -1.12, 9.18], [-6.28, -4.39, 9.42], [-4.38, -5.05, 9.82], [-7.28, -2.67, 10.14], [-5.34, -3.31, 10.5], [-7.29, -0.67, 10.7], [-5.34, -1.31, 11.09], [-6.31, -4.89, 11.44], [-4.37, -5.55, 11.83], [-6.31, -2.87, 12.0], [-4.38, -3.49, 12.38], [-7.27, -1.16, 12.76], [-5.33, -1.8, 13.14], [-7.27, -5.05, 13.29], [-5.33, -5.69, 13.68], [-6.32, -3.35, 14.07], [-4.36, -3.99, 14.44], [-6.3, -1.31, 14.6], [-4.36, -1.97, 15.01], [-7.28, -5.57, 15.32], [-5.38, -0.24, 15.76], [-7.28, -3.64, 16.03], [-5.33, -4.22, 16.29], [-6.27, -1.9, 16.58], [-4.38, -2.54, 17.01], [-10.25, -5.84, 6.98], [-8.25, -6.41, 7.3], [-7.24, 1.76, 7.72], [-5.31, 1.22, 7.82], [-7.28, 3.75, 8.03], [-5.33, 3.15, 8.48], [-10.2, -6.44, 8.89], [-8.26, -7.07, 9.18], [-6.28, 1.55, 9.42], [-4.38, 0.89, 9.82], [-7.28, 3.27, 10.14], [-5.34, 2.63, 10.5], [-7.29, 5.27, 10.7], [-9.22, -7.25, 11.09], [-6.31, 1.05, 11.44], [-4.37, 0.39, 11.83], [-6.31, 3.08, 12.0], [-4.38, 2.45, 12.38], [-7.27, 4.78, 12.77], [-9.21, -7.74, 13.14], [-7.27, 0.89, 13.3], [-5.33, 0.26, 13.68], [-6.32, 2.59, 14.08], [-4.36, 1.95, 14.44], [-6.3, 4.63, 14.61], [-8.24, -7.92, 15.01], [-7.29, 0.36, 15.35], [-9.26, -6.19, 15.77], [-7.27, 2.3, 16.05], [-5.32, 1.72, 16.29], [-6.25, 4.02, 16.6], [-4.36, 3.39, 17.01], [-2.49, 0.1, 6.98], [-0.49, -0.46, 7.3], [-3.36, -4.18, 7.72], [-9.19, 1.22, 7.82], [-3.4, -2.19, 8.03], [-1.45, -2.8, 8.48], [-2.44, -0.5, 8.89], [-0.5, -1.12, 9.18], [-2.4, -4.39, 9.42], [-8.26, 0.89, 9.82], [-3.4, -2.67, 10.14], [-1.46, -3.31, 10.5], [-3.41, -0.67, 10.7], [-1.46, -1.31, 11.09], [-2.43, -4.89, 11.44], [-8.25, 0.39, 11.83], [-2.43, -2.87, 12.0], [-8.26, 2.45, 12.38], [-3.39, -1.16, 12.77], [-1.45, -1.8, 13.14], [-3.39, -5.05, 13.29], [-9.21, 0.25, 13.68], [-2.44, -3.35, 14.07], [-8.24, 1.95, 14.45], [-2.42, -1.32, 14.61], [-8.24, 3.96, 15.02], [-3.41, -5.57, 15.33], [-1.51, -0.24, 15.77], [-3.4, -3.63, 16.03], [-1.46, -4.21, 16.29], [-2.38, -1.91, 16.6], [-8.27, 3.38, 17.03], [-6.37, -5.84, 6.98], [-4.37, -6.41, 7.3], [-3.36, 1.76, 7.72], [-5.31, -10.67, 7.82], [-7.28, -8.13, 8.03], [-5.33, -8.74, 8.48], [-6.32, -6.44, 8.89], [-4.38, -7.07, 9.18], [-2.4, 1.55, 9.42], [-4.38, -10.99, 9.82], [-7.28, -8.62, 10.14], [-5.34, -9.25, 10.5], [-7.29, -6.62, 10.7], [-5.34, -7.25, 11.09], [-2.43, 1.05, 11.44], [-4.37, -11.49, 11.83], [-6.31, -8.81, 12.0], [-4.38, -9.44, 12.38], [-7.27, -7.11, 12.77], [-5.33, -7.74, 13.14], [-3.39, 0.89, 13.29], [-1.45, 0.25, 13.68], [-6.32, -9.3, 14.07], [-4.36, -9.94, 14.44], [-6.3, -7.26, 14.61], [-4.36, -7.92, 15.02], [-3.4, 0.37, 15.33], [-5.38, -6.18, 15.78], [-3.38, 2.31, 16.03], [-5.33, -10.16, 16.29], [-6.25, -7.86, 16.6], [-4.36, -8.49, 17.0], [-2.49, -5.84, 6.98], [-8.25, -0.46, 7.3], [-3.36, -10.13, 7.72], [-9.19, -4.73, 7.82], [-3.4, -8.13, 8.03], [-9.21, -2.8, 8.48], [-2.44, -6.44, 8.89], [-8.26, -1.12, 9.18], [-10.16, -4.39, 9.42], [-8.26, -5.05, 9.82], [-3.4, -8.62, 10.14], [-9.22, -3.31, 10.5], [-3.41, -6.62, 10.7], [-9.22, -1.31, 11.09], [-10.19, -4.89, 11.44], [-8.25, -5.55, 11.83], [-10.19, -2.87, 12.0], [-8.26, -3.49, 12.38], [-3.39, -7.11, 12.77], [-9.22, -1.8, 13.14], [-11.15, -5.05, 13.3], [-9.21, -5.69, 13.68], [-10.2, -3.35, 14.07], [-8.24, -3.99, 14.44], [-2.42, -7.26, 14.61], [-8.25, -1.98, 15.01], [-11.16, -5.58, 15.33], [-9.27, -0.24, 15.78], [-3.39, -9.59, 16.04], [-9.21, -4.23, 16.3], [-10.13, -1.91, 16.61], [-8.25, -2.54, 17.0], [-5.8, 0.68, 27.8], [-6.47, -1.28, 24.94], [-7.9, 0.18, 21.77], [-7.83, -0.03, 18.13], [-1.54, -4.07, 27.8], [-2.2, -6.03, 24.94], [-3.66, -4.56, 21.92], [-3.87, -5.98, 18.14], [-6.58, 4.25, 27.8], [-7.25, 2.29, 24.94], [-8.43, 3.83, 22.07], [-6.23, 2.92, 19.1], [-7.74, -5.26, 27.8], [-8.41, -7.22, 24.94], [-9.76, -5.66, 21.8], [-7.8, -6.0, 18.14], [-5.03, -2.89, 27.8], [-5.7, -4.84, 24.94], [-7.03, -3.24, 22.07], [-6.17, -3.1, 19.06], [-2.31, -0.51, 27.8], [-2.98, -2.47, 24.94], [-4.37, -0.67, 21.83], [-2.37, -2.95, 19.19], [-3.48, -10.02, 27.8], [-0.26, -0.09, 24.94], [-1.57, 1.28, 21.83], [-7.86, 5.88, 18.15], [-8.52, -1.7, 27.8], [-9.19, -3.66, 24.94], [-2.96, -7.83, 21.96], [-9.98, -3.19, 19.12], [-6.97, -8.83, 27.8], [-3.76, 1.1, 24.94], [-5.05, 2.73, 22.12], [-3.95, 0.01, 18.12], [-4.25, -6.45, 27.8], [-4.92, -8.41, 24.94], [-6.35, -6.77, 21.89], [-6.12, -8.97, 19.14]], "largest_force_eV_per_A": 0.072}, "notes_on_the_results": {"warnings": ["The joined cell has rearranged, moving an atom of La in La by 2.0 Å, and another search could end elsewhere."]}, "run_times": ["structure search with the learned potential PET-MAD and D3 (200 atoms): 604 s on 16 vCPUs (AMD EPYC).", "r²SCAN+rVV10 relaxation of a slab in our DFT code, 4 runs (160 to 200 atoms): 131 to 3,779 s each on 16 vCPUs (AMD EPYC, Intel Xeon).", "r²SCAN+rVV10 single point of a slab in our DFT code (200 atoms): 447 s on 60 vCPUs (Intel Xeon).", "r²SCAN+rVV10 single point of a slab in our DFT code, 2 runs (160 atoms): 199 to 262 s each on 16 vCPUs (Intel Xeon).", "r²SCAN+rVV10 relaxation of a slab in our DFT code, 3 runs (40 to 200 atoms): 1,102 to 7,730 s each on 16 vCPUs (Intel Xeon).", "r²SCAN+rVV10 single point of a slab in our DFT code (40 atoms): 215 s on 16 vCPUs (Intel Xeon).", "r²SCAN+rVV10 relaxation of a slab in our DFT code (200 atoms): 3,967 s on 16 vCPUs (Intel Xeon).", "r²SCAN+rVV10 single point of a slab in our DFT code (200 atoms): 1,249 s on 60 vCPUs (AMD EPYC).", "a step, with no result as it stopped with an error, 2 runs: 798 to 1,194 s each on 16 vCPUs (Intel Xeon)."]}